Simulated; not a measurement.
{"material": "P4/nmm BiOCl(001) on Fm-3m Ag(100)", "what": "A dielectric film's permittivity, and the inverse capacitance of its ideal interface, calculated in r²SCAN+rVV10", "check_against_measurements": "The interface capacitance from this method failed its check against measurements, so it is only an ideal, abrupt interface's and shouldn't be taken for a real device's. On six measured capacitors it did worse than guessing, being about 60 m²/F too low for two of amorphous Al₂O₃, for which sapphire stood in, and from 7 too low to 9 too high for the others. The permittivities were far better than guessing, but also missed the bars that were set beforehand: the static one through a few crystals with soft modes, and the electronic one narrowly.", "cell": {"method": "Both lattices are from r²SCAN+rVV10 in VASP, and the electrode is strained to fit the film. This is the pair's smallest fit, whose faces needn't be those that would grow. The learned potential PET-MAD, with D3's dispersion, relaxed 32 placings and chose the endings and how the two lie. r²SCAN+rVV10 in our DFT code then relaxed the stack to 0.01 eV/Å, within any symmetry that it nearly had, and with the electrode's last 3 Å held where that potential left it. The DFT runs have no spin. It wasn't searched for unstable modes, and nothing tests whether the two would react.", "film": {"bulk_lattice_lengths_A": [3.893, 3.893, 7.352], "atoms": 30, "thickness_between_outer_atoms_A": 34.7, "plane_at_the_interface_before_relaxing": "1 Cl"}, "electrode": {"bulk_lattice_lengths_A": [4.083, 4.083, 4.083], "atoms": 10, "thickness_between_outer_atoms_A": 8.6, "plane_at_the_interface_before_relaxing": "2 Ag", "strain_in_the_plane": "−4.7% and −4.7%"}, "shortest_distance_across": "2.81 Å, from the electrode's Ag to the film's Cl"}, "with_frozen_ions": {"method": "r²SCAN+rVV10, with electrons and then holes drawn in by a charged sheet over the film. The ions are frozen.", "program": "our DFT code", "no_value": "The gate changed the filling of the film's own levels by more than our limit, which is 2% of the added carriers, with both electrons and holes. That says nothing of a real stack's leakage, since this functional's gaps are too narrow and the levels may belong to the film's cut faces."}, "bulk_crystal": {"method": "The dielectric response of the film's bulk crystal in r²SCAN+rVV10, along the film's normal, at 0 K and in a fixed cell", "program": "our DFT code", "known_error": "Against measurements, the electronic value was 5% too high on average (41 crystals). The static one was a median of 5% off (43), but up to 60% too high where a mode is soft, and over three times too high in rutile.", "pressure_at_this_lattice_GPa": -0.1, "static_permittivity": 11.8, "electronic_permittivity": 4.77}, "structure": {"about": "As relaxed above. The first 30 atoms are the film's.", "cell_in_the_plane_A": [[3.893, 0.0], [0.0, 3.893]], "symbols": "Cl Bi O O Bi Cl Cl Bi O O Bi Cl Cl Bi O O Bi Cl Cl Bi O O Bi Cl Cl Bi O O Bi Cl Ag Ag Ag Ag Ag Ag Ag Ag Ag Ag", "positions_A": "1.16 0.77 52.09; 3.10 2.72 50.73; 3.10 0.77 49.48; 1.16 2.72 49.48; 1.16 0.77 48.23; -0.79 2.72 46.89; 1.16 0.77 44.69; -0.79 2.72 43.37; -0.79 0.77 42.12; 1.16 2.72 42.12; 1.16 0.77 40.87; -0.79 2.72 39.53; 1.15 0.77 37.33; -0.79 2.72 36.01; -0.79 0.77 34.76; 1.15 2.72 34.76; 1.15 0.77 33.51; -0.79 2.72 32.17; 1.15 0.78 29.97; -0.80 2.73 28.66; -0.80 0.78 27.40; 1.15 2.73 27.40; 1.15 0.78 26.16; -0.80 2.73 24.80; 1.15 0.78 22.60; 3.09 2.73 21.31; 3.09 4.68 20.04; 1.14 2.73 20.04; 1.15 4.68 18.82; 3.09 2.73 17.42; 1.02 0.91 6.00; 1.02 2.86 8.15; 1.02 0.91 10.29; 1.02 2.85 12.46; 1.02 0.91 14.58; 2.97 2.86 6.00; 2.97 0.91 8.15; 2.97 2.85 10.31; 2.97 0.91 12.46; 2.97 2.85 14.62"}, "run_times": ["structure search with the learned potential PET-MAD and D3 (40 atoms): 88 s on 16 vCPUs (AMD EPYC).", "r²SCAN+rVV10 relaxation of the stack in our DFT code (40 atoms): 288 s on 16 vCPUs (AMD EPYC).", "r²SCAN+rVV10 gating of the stack with frozen ions in our DFT code, 2 runs (40 atoms): 148 to 157 s each on 16 vCPUs (AMD EPYC).", "r²SCAN+rVV10 dielectric response of the bulk crystal in our DFT code (6 atoms): 39 s on 16 vCPUs (AMD EPYC)."]}